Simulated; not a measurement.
{"formula": "Ti6Pd7Al16", "space_group": "Fm-3m", "property": "plasma frequency and Fermi velocity", "method": {"name": "r²SCAN", "program": "The DFT code and BoltzTraP2 26.3.1", "known_error": "In our tests on 28 metals, its plasma frequencies missed the measured ones by 13% in the median and were mostly too high, most of all in the magnets Fe and FeSn, at 1.7 and 2.6 times the measured."}, "notes": ["BoltzTraP2 interpolated the bands from 56 irreducible k-points. The sums over the Fermi surface are at 300 K, without spin–orbit coupling. The plasma frequency is Drude's, unscreened. All electrons are taken to have one mean free path λ, which isn't calculated. Correlations that make electrons heavier are left out."], "values": {"plasma_frequency_eV": 2.68, "rms_fermi_velocity_1e5_m_per_s": 3.87, "resistivity_times_mean_free_path_1e-16_ohm_m2": 30.4}, "structure": {"cell": {"a": 12.151}, "sites": [["Ti", "24e", 0.3252, 0, 0], ["Pd", "4a", 0, 0, 0], ["Pd", "24d", 0, 0.25, 0.25], ["Al", "32f", 0.1203, 0.1203, 0.1203], ["Al", "32f", 0.338, 0.338, 0.338]], "relaxed_in": "r²SCAN", "starting_structure": "a calculated one from the Materials Project"}, "ground_state": {"method": "r²SCAN", "program": "dft", "energy_above_hull_meV_per_atom": 16, "magnetic_order": "none"}, "run_times": {"this_property": ["r²SCAN single point with band energies, 5 runs (29 atoms, 5×5×5 k-mesh): from 8 s (bands at 16 k-points) to 43 s (bands at 320 k-points) on 16 vCPUs (AMD EPYC), summing to 2.0 min.", "BoltzTraP2, band interpolation and Boltzmann transport, 3 runs (29 atoms, 7 bands): from 3 s (16 irreducible k-points) to 3 s (56 irreducible k-points) on 4 vCPUs (Intel Xeon), summing to 9 s.", "Together these used 33 vCPU-minutes."]}}